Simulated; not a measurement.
{"formula": "Ti5Ge3", "space_group": "P6_3/mcm", "property": "relaxed structure and ground state", "method": {"name": "r²SCAN+rVV10", "program": "dft", "in_general": "The crystal is relaxed with density functional theory in a plane-wave PAW code, using r²SCAN+rVV10, with spin. That is r²SCAN, a meta-GGA functional, with the nonlocal rVV10 term for dispersion forces. DFT starts from a learned potential's guess (PET-MAD or PET-OMat) where that lies near the starting structure, and from the starting structure too where the guess goes far. A few collinear magnetic orders are tried wherever a moment survives, and the relaxation keeps the starting symmetry unless such an order lowers it. All this is at 0 K, for perfectly ordered crystals, without zero-point energy, spin–orbit coupling or a Hubbard U."}, "structure": {"cell": {"a": 7.531, "c": 5.177}, "sites": [["Ti", "4d", "1/3", "2/3", 0], ["Ti", "6g", 0.2504, 0, 0.25], ["Ge", "6g", 0.6105, 0, 0.25]], "relaxed_in": "r²SCAN+rVV10", "starting_structure": "a measured one from the Crystallography Open Database", "before_relaxation": {"space_group": "P6_3/mcm", "cell": {"a": 7.537, "c": 5.223}, "sites": [["Ti", "4d", "1/3", "2/3", 0], ["Ti", "6g", 0.23, 0, 0.25], ["Ge", "6g", 0.6, 0, 0.25]]}}, "values": {"volume_Å3_per_atom": 15.89, "density_g_per_cm3": 5.97, "formation_energy_eV_per_atom": -0.774, "cohesive_energy_eV_per_atom": 5.37, "band_gap_eV": 0.0, "magnetic_order": "none"}, "measured": ["Measured at an unlisted temperature: a = 7.537 Å and c = 5.223 Å (Journal of Metals 3, 772, 1951; COD 1539020). The relaxed volume is 1.0% smaller. In the measured cell, the relaxed fractional coordinates put every atom within 0.16 Å of its measured place."], "notes_on_the_results": {"notes": ["Relaxed Ti₅Ge₃: space group P6_3/mcm, 16 atoms in the primitive cell, 15.89 Å³ per atom, 5.97 g/cm³", "Neighbours: Ti1 has 8 Ti (2 at 2.59 and 6 at 3.15 Å) and 6 Ge at 2.66 Å. Ti2 has 5 Ge (2 at 2.57, 1 at 2.71 and 2 at 2.79 Å) and 10 Ti (4 at 3.15, 4 at 3.20 and 2 at 3.27 Å). Ge has 9 Ti at 2.57 to 2.79 Å and 2 Ge at 3.08 Å.", "Formation energy: −0.774 eV per atom, from ω-Ti (space group P6/mmm, lower in r²SCAN+rVV10 than its usual form) and Ge (space group Fd-3m).", "Magnetism: no moments. No lower state came from starting with parallel or opposed spins.", "Band gap (r²SCAN+rVV10): none, so it is a metal. The density of states at the Fermi level, averaged over about 0.1 eV, is 0.54 per eV per atom."]}, "run_times": {"this_calculation": ["r²SCAN+rVV10 single point, 4 runs (16 atoms): from 7 s (175 k-points, light settings) to 25 s (252 k-points, light settings) on 4 vCPUs, summing to 74 s.", "r²SCAN+rVV10 single point, 9 runs: from 7 s (16 atoms, 175 k-points, spin-polarised, light settings) to 64 s (32 atoms, 100 k-points, spin-polarised, light settings) on 16 vCPUs, summing to 2.9 min.", "r²SCAN+rVV10 relaxation (16 atoms, 175 k-points, 5 steps): 16 s on 16 vCPUs (Intel Xeon).", "r²SCAN+rVV10 single point with band energies (16 atoms, 216 k-points, bands at 104 k-points): 9 s on 16 vCPUs (AMD EPYC).", "Together these used 58 vCPU-minutes."]}}